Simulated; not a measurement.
{"formula": "La2Si2O7", "space_group": "C2/m", "property": "point defect", "of": {"defect": "P on Si's site"}, "method": {"name": "HSE06 supercell at one k-point, with the atoms held where r²SCAN left them after a search in PBEsol, and corrected for its size", "program": "VASP 6.6.1, with our DFT code for the band gap and the permittivities, and pydefect 0.10.1 for the correction"}, "notes": ["Charges from +1 to −1 were calculated, in a supercell of 66 atoms whose images lie 9.5 Å apart. There, at one mean-value k-point, away from Γ, VASP relaxed twelve defect structures with PBEsol, and then, with r²SCAN, the best at each charge that the defect held. A relaxation stops, often at its first step in the second functional, once it is predicted to gain under 4 meV more in the first or 8 meV in the second, and that gain is counted. One that runs out of steps may have up to 50 meV left. The size correction (after Kumagai and Oba) uses a static permittivity of 9.8 to 11.5 by axis.", "Only the nearest neighbours are listed, so longer bonds may be left out.", "The remaining notes are on the crystal's structure and ground state.", "The gap in r²SCAN is typically 20 to 30% too narrow, by our tests."], "caution": "Some of these results are doubtful; see the notes after them.", "structure": {"cell": {"a": 7.269, "b": 9.497, "c": 4.771, "beta": 100.81}, "sites": [["La", "4g", 0, 0.3029, 0], ["Si", "4i", 0.2116, 0, 0.4194], ["O", "2c", 0, 0, 0.5], ["O", "4i", 0.3647, 0, 0.7146], ["O", "8j", 0.2344, 0.1415, 0.2347]], "relaxed_in": "r²SCAN", "starting_structure": "a calculated one from the Alexandria database"}, "values": {"host_band_gap_eV": 6.22, "stable_charges": null, "transition_levels": [{"charges": "+1/-1", "above_valence_band_eV": null, "below_conduction_band_eV": null}]}, "ground_state": {"method": "r²SCAN", "program": "our DFT code", "energy_above_hull_meV_per_atom": 62, "magnetic_order": "none"}, "notes_on_the_results": {"notes": ["VASP then ran HSE06 on four of the defect's structures and on the perfect cell, with the atoms held. Those are the states that were stable in r²SCAN or might become so, and the hybrid hasn't tested any other charge. The valence-band top is the perfect cell's highest level, moved by r²SCAN's step from its k-point to the true top, and the gap of 6.2 eV is HSE06's by our DFT code.", "As the Fermi level rises through the gap, the defect's charge seems to go from +1 to −1. (+1/−1) isn't settled: at a charge of 0, the study in r²SCAN, with self-interaction taken out, traps its electron, and the hybrid binds it less than that study does, and by under 0.6 eV if at all, on a structure from that study. Whatever that state's energy, the charges +1 and −1 cross 5.04 eV above the valence-band top and 1.19 eV below the conduction-band bottom, so the donor level is at least that deep. The charge of −1 may not be stable at all, since the state at a charge of 0 may lie lower.", "Counting from the valence-band top, the study from r²SCAN's energies, in the same gap, has (+1/−1) at 4.83 eV.", "At a charge of +1, it has 4 O at 1.52 to 1.57 Å, where Si had 4 O at 1.62 to 1.65 Å. At a charge of −1, it has 3 O at 1.62 Å, where Si had 4 O at 1.62 to 1.65 Å (of which 1 O is now 2.62 Å away), and lies 0.3 Å off the site, and one O atom has moved 1.4 Å off its site.", "Much of the conduction-band bottom lies on La, whose 4f levels r²SCAN misplaces, so the defect's levels are less sure than usual.", "These further numbers aren't settled. A state at a charge of 0 isn't counted, since a carrier is bound less than in r²SCAN with its self-interaction taken out. If it is counted, then by HSE06's own states, at +1, 0 and −1, the metastable (+1/0) lies 0.04 eV below the conduction-band bottom.", "HSE06 often makes so wide a gap too narrow, by a few tenths of an eV or, in the widest, by over 2 eV, so levels may lie further from one edge or both than is given, and one just inside the true gap may be missed.", "The remaining notes are on the crystal's structure and ground state.", "The crystal lies 62 meV per atom above another structure of this formula, in space group P4_1."], "on_the_method": {"known_error": "Twenty donors' levels were 0.13 eV from measured ones on average, but the eight deeper than 0.1 eV were 0.3 off and the worst 1.2."}}, "run_times": {"this_property": ["Our DFT code, r²SCAN single point (11 atoms, 75 k-points): 8 s on 4 vCPUs (AMD EPYC).", "Our DFT code, HSE06 single point with band energies (11 atoms, 36 k-points, bands at 3 k-points): 42 s on 16 vCPUs (AMD EPYC).", "Our DFT code, r²SCAN single point with band energies (11 atoms, 135 k-points, bands at 4 k-points): 10 s on 4 vCPUs (AMD EPYC).", "Our DFT code, r²SCAN DFPT Γ-point phonons, permittivity and Born charges with their ground state (11 atoms, 75 k-points, further k-points of its own for the field's response): 17 s on 16 vCPUs (AMD EPYC).", "pydefect, finite-size charge corrections, 21 runs: 2 to 3 s each on 4 vCPUs, summing to 48 s.", "Its runs, timed or not, include those on the perfect crystal, and the semilocal search for the defect's structures."]}}